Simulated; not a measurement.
{"formula": "BaAu2F12", "space_group": "P-4m2", "property": "large polarons", "method": {"name": "r²SCAN+rVV10, by Fröhlich's model and Feynman's solution of it, from the band masses, the Born charges and the vibrations at Γ, with the response to a field in r²SCAN", "program": "dft", "known_error": "In our tests on six simple semiconductors and halides, the electrons' coupling lay within 20% of the value that follows from measurements in five (listed by Devreese, arXiv:cond-mat/0004497) and was half of it in CuCl (whose measured phonon we took from memory), and holes, edges of d or f bands and compounds of Pb, Bi or Po weren't tested."}, "notes": ["Spin–orbit coupling is left out. Where an edge is made of the levels of Au, other than s levels, it can change that carrier's mass severalfold, and the other values change with the mass.", "Masses are in electron masses, at the polar phonons' energy from each band edge, and α is the Fröhlich coupling. The model leaves out short-range forces, which can trap a carrier whatever its α.", "The remaining notes are on the crystal's structure and ground state.", "In our tests on compounds of Rh, Ir, Pd, Pt or Au with oxygen or a halogen, the gap in r²SCAN+rVV10 was typically 30 to 50% narrower than HSE06's, which may itself be too wide."], "caution": "Some of these results are doubtful; see the notes after them.", "values": {"electron_frohlich_coupling": null, "electron_polaron_binding_meV": null, "electron_polaron_mass_m_e": null, "hole_frohlich_coupling": null, "hole_polaron_binding_meV": null, "hole_polaron_mass_m_e": null, "mean_longitudinal_polar_phonon_meV": null}, "structure": {"cell": {"a": 6.223, "c": 6.505}, "sites": [["Ba", "1a", 0, 0, 0], ["Au", "2g", 0, 0.5, 0.2818], ["F", "2g", 0, 0.5, 0.5722], ["F", "2g", 0, 0.5, 0.9858], ["F", "8l", 0.2075, 0.2735, 0.2735]], "relaxed_in": "r²SCAN+rVV10", "starting_structure": "a guess, made by putting other elements into another crystal's structure, and relaxing or resizing it with learned potentials"}, "ground_state": {"method": "r²SCAN+rVV10", "program": "dft", "energy_above_hull_meV_per_atom": 20, "magnetic_order": "none"}, "notes_on_the_results": {"notes": ["A polar vibration is so soft that the coupling depends on small errors in the forces. The lowest polar one lies at 28 cm⁻¹, and its kinetic energy is 76% F and 16% Ba. Adding (2.5 meV)² to the square of each vibration's energy changes the coupling by more than our limit of 8%.", "ε∞ is 2.47 and ε₀ is too large to be sure of, and 1/ε∞ − 1/ε₀, as a mean over directions, is 0.231. The longitudinal polar modes that screen most lie between 4 and 82 meV. One mean stands for them only roughly. Of all this, only ε∞ counts as a value.", "Electrons, at Γ: the conductivity mass is 1.1, and α uses ⟨√m⟩² = 1.3. Summed over the polar modes, α is 9.66, and with a mean phonon of 13 meV the length √(ħ/2mω) is 15.1 Å. The polaron is bound by 170 meV, and its mass is 150. By direction and band, the masses run from about 0.61 to 2.0 or more, so one mass stands for them only roughly. The polaron's binding and mass are unsure, since so strongly coupled a carrier may well trap itself and hop, which a large polaron's model doesn't describe. None of these numbers for the electrons counts as a value, since they rest on that soft vibration, and since in r²SCAN+rVV10 another valley at M, or a flat stretch of the band, lies within 0.05 eV of their edge, and the model leaves that out.", "Holes, at M: the conductivity mass is 1.9, and α uses ⟨√m⟩² = 4.2, over 2 bands. Summed over the polar modes, α is 17.29, and with a mean phonon of 13 meV the length √(ħ/2mω) is 8.2 Å. The polaron is bound by 463 meV, and its mass is 1200. With the band's anisotropy, the coupling is taken to add to the polaron's mass as α = 14.32 would in a round band. The bands' mixing, which is left out, would make the polaron heavier. By direction and band, the masses run from about 2.0 to 53 or more, so one mass stands for them only roughly. The polaron's binding and mass are unsure, since so strongly coupled a carrier may well trap itself and hop, which a large polaron's model doesn't describe. None of these numbers for the holes counts as a value, since they rest on that soft vibration, and since their band is so far from a parabola that the fitted conductivity mass may be far too light, and since in r²SCAN+rVV10 another valley at Γ, or a flat stretch of the band, lies within 0.05 eV of their edge, and the model leaves that out.", "The stiffness against its softest strain is too small, or too uncertain, to tell whether the structure is mechanically stable.", "The remaining notes are on the crystal's structure and ground state.", "The crystal lies 20 meV per atom above another structure of this formula, one built by analogy with a form of BaSb₂F₁₂, in space group P1."]}, "run_times": {"this_property": ["r²SCAN+rVV10 finite-difference Γ-point phonons with their ground state (15 atoms, 54 k-points): 27 s on 16 vCPUs (AMD EPYC).", "r²SCAN DFPT permittivity and Born charges with their ground state (15 atoms, 54 k-points, further k-points of its own for the field's response): 29 s on 16 vCPUs (AMD EPYC).", "r²SCAN+rVV10 single point with band energies, 2 runs (15 atoms, 36 k-points, bands at 49 k-points): 16 to 31 s each on 16 vCPUs.", "r²SCAN+rVV10 single point with band energies, 4 runs (15 atoms, 36 k-points): from 19 s (bands at 9 k-points) to 31 s (bands at 13 k-points) on 4 vCPUs (Intel Xeon), summing to 93 s.", "Together these used 34 vCPU-minutes."]}}